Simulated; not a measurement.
{"formula": "Hg2ZnS3", "space_group": "P3m1", "property": "surface energy and band edges", "of": {"face": "(1 1 -2 1)", "terminations": ["half a plane of S, with Hg at 0.20 Å, S at 0.70 Å and Zn at 0.83 Å beneath it as cut", "half a plane of S, with Hg at 0.50 Å, S at 0.69 Å and Zn at 1.15 Å beneath it as cut"]}, "method": {"name": "r²SCAN on a slab", "program": "dft"}, "notes": ["The cut leaves half of one plane on each side, and a face that ends in a whole plane can have very different values.", "The cut breaks 7.0 Hg–S (2.52 to 2.55 Å) and 2.8 Zn–S (2.43 Å) bonds per nm², for the two new faces together.", "The slab's two sides differ, so its energy and stress are their means, and any pair of numbers is in the order of the terminations.", "The slab is bare and stoichiometric. A learned potential (PET-OMat) chose its cut.", "The values leave out spin–orbit coupling."], "caution": "Some of these results are doubtful; see the notes after them.", "values": {"mean_surface_energy_J_per_m2": null, "ionisation_energy_eV": null, "electron_affinity_eV": null}, "structure": {"cell": {"a": 4.041, "c": 10.07}, "sites": [["Hg", "1a", 0, 0, 0], ["Hg", "1b", "1/3", "2/3", 0.3522], ["Zn", "1c", "2/3", "1/3", 0.67], ["S", "1a", 0, 0, 0.2503], ["S", "1b", "1/3", "2/3", 0.6041], ["S", "1c", "2/3", "1/3", 0.9]], "relaxed_in": "r²SCAN", "starting_structure": "a calculated one from the Alexandria database", "slab": {"atoms": 108, "thickness_A": 17.8, "surface_cell": {"a": 10.85, "b": 14.0, "gamma": 108.8}}}, "ground_state": {"method": "r²SCAN", "program": "dft", "energy_above_hull_meV_per_atom": 55, "magnetic_order": "none"}, "notes_on_the_results": {"notes": ["As cut, the slab seems to have an electric field inside, from a polar cut or from charge that passes between its sides, and it wasn't relaxed. Another termination of this face needn't have one. Such a field tilts a slab's levels, and makes its energy depend on its thickness. So its figures are unreliable, and none is given as a value.", "The remaining notes are on the crystal's structure and ground state.", "In r²SCAN, a gap as narrow as this crystal's is often half the real one, or less."], "on_the_method": {"known_error": "None applies, since it gives no value."}}, "run_times": {"this_property": ["The learned potential PET-OMat, first guess at the structure, which DFT may not use (6 atoms): 10 s on 4 vCPUs (AMD EPYC).", "The learned potential PET-OMat, screening and relaxations of candidate slabs, 5 runs (at most 128 atoms): from 56 s (1 face) to 5.0 min (14 faces) on 16 vCPUs, summing to 9.9 min.", "r²SCAN relaxation in a fixed cell, 2 runs (12 k-points, cell with vacuum, 6 steps): 39 s (36 atoms) and 67 s (54 atoms) on 16 vCPUs (AMD EPYC).", "r²SCAN single point, 21 runs: from 27 s (36 atoms, 21 k-points, cell with vacuum) to 5.5 min (108 atoms, 20 k-points, cell with vacuum) on 16 vCPUs (AMD EPYC), summing to 32 min.", "r²SCAN single point, 9 runs: from 15 s (6 atoms, 238 k-points) to 71 s (6 atoms, 1,596 k-points) on 4 vCPUs, summing to 4.5 min.", "r²SCAN single point with band energies (54 atoms, 15 k-points, bands at 17 k-points, cell with vacuum): 1.7 min on 16 vCPUs (AMD EPYC).", "r²SCAN single point with band energies (6 atoms, 144 k-points, bands at 1 k-point): 5 s on 4 vCPUs (AMD EPYC).", "HSE06 single point with band energies (6 atoms, 144 k-points, bands at 1 k-point): 17 s on 16 vCPUs (AMD EPYC).", "HSE06 single point (36 atoms, 6 k-points, cell with vacuum): 88 s on 16 vCPUs (AMD EPYC).", "Together these used 13 vCPU-hours.", "These runs were for 9 cuts of its faces together."]}}